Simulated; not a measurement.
{"formula": "CaScAsO", "space_group": "Pmma", "property": "electric field gradients and quadrupole couplings", "method": {"name": "r²SCAN", "program": "dft", "known_error": "In our tests on 74 crystals, 83 quadrupole couplings of various elements lay typically 10% from the measured ones, and within 25% four times in five, though small ones can be far off."}, "notes": ["The gradients are for atoms at rest. Vzz is the tensor's principal value of largest size. A coupling is the size of eQVzz/h, for the isotope's tabulated quadrupole moment Q (Stone, IAEA, INDC(NDS)-0833, 2021)."], "caution": "The crystal's structure or ground state is in some doubt; see the notes after the results.", "values": {"sites": {"Ca": {"Vzz_1e21_V_per_m2": -4.57, "asymmetry": 0.76, "isotope": "43Ca", "quadrupole_coupling_size_MHz": 4.51, "highest_NQR_line_MHz": 0.908}, "Sc": {"Vzz_1e21_V_per_m2": -9.62, "asymmetry": 0.12, "isotope": "45Sc", "quadrupole_coupling_size_MHz": 51.2, "highest_NQR_line_MHz": 10.9}, "As": {"Vzz_1e21_V_per_m2": -2.65, "asymmetry": 0.07, "Vzz_axis": "along c (towards a neighbouring Ca)", "isotope": "75As", "quadrupole_coupling_size_MHz": 19.9, "highest_NQR_line_MHz": 9.97}, "O": {"Vzz_1e21_V_per_m2": -0.079, "asymmetry": 0.14, "isotope": "17O", "quadrupole_coupling_size_MHz": 0.049, "highest_NQR_line_MHz": 0.015}}}, "structure": {"cell": {"a": 6.12, "b": 4.042, "c": 6.67}, "sites": [["Ca", "2e", 0.25, 0, 0.346], ["Sc", "2b", 0, 0.5, 0], ["As", "2e", 0.25, 0, 0.7945], ["O", "2f", 0.25, 0.5, 0.2037]], "relaxed_in": "r²SCAN", "starting_structure": "a calculated one from the Open Quantum Materials Database"}, "ground_state": {"method": "r²SCAN", "program": "dft", "energy_above_hull_meV_per_atom": 75, "magnetic_order": "none"}, "notes_on_the_results": {"notes": ["By Löwdin's projections, As's p orbital along the axis of Vzz holds 1.46 electrons, and the two across it 1.41 each on average. These counts move charge from anions to cations, so they compare only between sites with like neighbours, and to about 0.03 electron. In our tests an imbalance of under 0.2 electron followed the gradient poorly.", "The remaining notes are on the crystal's structure and ground state.", "In r²SCAN, a gap as narrow as this crystal's is often half the real one, or less."]}, "run_times": {"this_property": ["r²SCAN single point with electric field gradients (8 atoms, 540 k-points): 19 s on 4 vCPUs (AMD EPYC).", "r²SCAN single point (8 atoms, 540 k-points): 26 s on 4 vCPUs (AMD EPYC).", "Together these used 3.0 vCPU-minutes."]}}